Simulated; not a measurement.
{"formula": "AlIrBr6", "space_group": "C2", "property": "relaxed structure and formation energy", "method": {"name": "r²SCAN+rVV10", "program": "dft", "known_error": "On layered crystals in our tests, it missed measured formation enthalpies by 0.08 eV per atom and volumes by 1.9% on average. Its competing phases and elements may have used any of our builds. Put on one zero, their energies agreed within 0.13 meV per atom in nine of ten, but about one magnetic run in fifty ended in another state."}, "notes": ["A learned potential took the relaxation's first steps, and DFT finished it. No distortion of lower symmetry was looked for, except any that an order of spins or orbitals brings, so the crystal may be unstable against one.", "The values with spin–orbit coupling rest on a further run, with no atom moved. All the others leave it out.", "The hull is built from a list of measured and predicted phases of these elements, in the same method. Most of those were relaxed by a learned potential and then loosely by DFT, which in a few left the potential's cell as it was.", "In our tests the cohesive energies of 22 transition metals missed by 0.4 eV per atom on average, and a compound carries its elements' errors in proportion.", "A label such as Br1 counts that element's sites, in the structure's order.", "Through its 6 Br, Al shares edges with 3 Ir. Through its 6 Br, Ir shares edges with 3 Al.", "The formation energy is relative to fcc Al, fcc Ir and solid Br₂.", "Our list of phases has no other structure of this formula, so none was compared.", "In our tests on compounds of Rh, Ir, Pd, Pt or Au with oxygen or a halogen, the gap in r²SCAN+rVV10 was typically 30 to 50% narrower than HSE06's, which may itself be too wide."], "values": {"formation_energy_eV_per_atom": -0.827, "energy_above_hull_meV_per_atom": 0, "cohesive_energy_eV_per_atom": 3.36, "band_gap_eV": 2.17, "gap_is_direct": false, "least_direct_gap_eV": 2.23, "density_g_per_cm3": 5.47, "volume_Å3_per_atom": 26.49, "magnetic_order": "none", "formation_energy_with_spin_orbit_eV_per_atom": -0.824, "band_gap_with_spin_orbit_eV": 2.13, "least_direct_gap_with_spin_orbit_eV": 2.16, "dimensions_of_bonding": 2, "is_polar": true, "nearest_neighbours_Å": {"Ir–Br": 2.49, "Al–Br": 2.5}, "neighbours": {"Al": "6 Br at 2.50 Å [AlBr₆ octahedron, angles 86 to 93°]", "Ir": "6 Br at 2.49 Å [IrBr₆ octahedron, angles 86 to 93°]", "Br1": "1 Ir at 2.49 Å and 1 Al at 2.50 Å (Ir–Br–Al 94°)", "Br2": "1 Ir at 2.49 Å and 1 Al at 2.50 Å (Ir–Br–Al 94°)", "Br3": "1 Ir at 2.49 Å and 1 Al at 2.50 Å (Ir–Br–Al 94°)"}, "shortest_distances_of_other_pairs_Å": {"Al–Ir": 3.65}, "lowest_mixture_of_other_formulas": [{"formula": "AlBr3", "space_group": "C2/m", "share_of_atoms": 0.5, "formation_energy_eV_per_atom": -1.246, "structure_is_by_analogy": true}, {"formula": "IrBr3", "space_group": "Fddd", "share_of_atoms": 0.5, "formation_energy_eV_per_atom": -0.388, "structure_is_by_analogy": true}], "energy_above_that_mixture_meV_per_atom": -11}, "structure": {"cell": {"a": 6.329, "b": 10.954, "c": 6.439, "beta": 108.27}, "sites": [["Al", "2a", 0, 0, 0], ["Ir", "2a", 0, 0.3335, 0], ["Br", "4c", 0.2211, 0.1674, 0.2335], ["Br", "4c", 0.2494, 0.3424, 0.7687], ["Br", "4c", 0.2482, 0.4908, 0.2311]], "relaxed_in": "r²SCAN+rVV10", "before_relaxation": {"source": "a guess, made by putting other elements into another crystal's structure, and relaxing or resizing it with learned potentials", "space_group": "C2", "cell": {"a": 6.403, "b": 11.078, "c": 6.816, "beta": 107.89}, "sites": [["Al", "2a", 0, 0, 0], ["Ir", "2a", 0, 0.3334, 0], ["Br", "4c", 0.2159, 0.1682, 0.2184], ["Br", "4c", 0.2484, 0.344, 0.7809], ["Br", "4c", 0.2479, 0.4877, 0.2193]]}}, "notes_on_the_results": {"notes": ["The strongest bonds, judged by their lengths, form layers, and the shortest contact between those is Br–Br at 3.82 Å.", "The AlBr₃ in the mixture lies 26 meV per atom below a measured form, which is in space group P2_1/c (COD 1557154).", "No moments survive from a start with parallel spins.", "The band gap is indirect, from the zone-boundary point k = (0, 1, 0) to the zone-boundary point k = (0.5, 0.5, 0). The least direct gap lies at the zone-boundary point k = (0.5, 0.5, 0). Here k is in the reciprocal axes of the conventional cell."]}, "run_times": {"relaxation_and_ground_state": ["The learned potential PET-MAD, first guess at the structure, which DFT may not use (8 atoms): 10 s on 4 vCPUs (AMD EPYC).", "r²SCAN+rVV10 single point, 2 runs (8 atoms): 8 s (30 k-points) and 24 s (36 k-points, spin-polarised) on 4 vCPUs (Intel Xeon).", "r²SCAN+rVV10 relaxation (8 atoms, 36 k-points, 7 steps): 24 s on 4 vCPUs (Intel Xeon).", "r²SCAN+rVV10 relaxation (8 atoms, 192 k-points, 3 steps): 14 s on 16 vCPUs (Intel Xeon).", "r²SCAN+rVV10 single point with band energies (8 atoms, 45 k-points, bands at 85 k-points): 8 s on 16 vCPUs (Intel Xeon).", "r²SCAN+rVV10 single point with band energies (8 atoms, 45 k-points, bands at 35 k-points): 19 s on 4 vCPUs (Intel Xeon).", "r²SCAN+rVV10+SOC single point with band energies (8 atoms, 30 k-points, bands at 10 k-points): 7 s on 16 vCPUs (Intel Xeon).", "Together these used 13 vCPU-minutes."]}}